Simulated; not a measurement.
{"formula": "Dy2O3", "space_group": "Ia-3", "property": "a dopant's or impurity's charge states, levels and formation energy", "of": {"defect": "Sn on Dy's site", "site": ["Dy", "8a", 0, 0, 0]}, "series": ["Guests on Dy's site in Dy2O3 (Ia-3)", "Sn on Dy's site in different crystals"], "results": {"r²SCAN": {"method": {"name": "r²SCAN supercell at one k-point, searched from several starting structures in PBEsol, corrected for its size, and set against HSE06's band edges, with the energies of the states that are stable or nearly so from a larger supercell of 160 atoms", "program": "VASP 6.6.1 for the supercells and the alignment of the band edges, and our DFT code for the host's permittivities, gap in HSE06 and competing phases, with our own scripts for the search, the relaxations and the size correction", "known_error": "As it's run here, 16 levels of single donors were 0.12 eV from measured ones on average, or 39% of their mean depth. It gave no value for 4 more, which may be the harder ones. The tests of the method as it's run here weren't blind: the calculation, and our rules for which values count, were refined after results on those cases had been seen, though nothing was fitted to them. With earlier builds and no larger supercell, a blind test missed our pass mark on 20 donors, whose depths were 0.15 eV from measured ones on average (75% of the mean depth). Formation energies were checked only for 8 interstitial 3d metals in Si, and were 0.43 eV (16%) from measured ones on average, and mostly too low.", "formation_energies": "They are VASP's, all lowered by 0.31 eV, which is our DFT code's difference from it on single points at a charge of +1, each with its own elements. That is because VASP's PAW files here are lighter. For these runs in our DFT code, VASP's structures were stretched evenly by 0.67% in length, to its own lattice for this crystal. The codes' difference can change with the guest's valence and bonds, so at another charge most of that shift may not apply."}, "values": {"host_band_gap_in_HSE06_eV": 5.45, "stable_charges": [1, -1], "transition_levels": [{"charges": "+1/-1", "above_valence_band_eV": 3.98, "below_conduction_band_eV": 1.47}], "formation_energy_with_fermi_level_at_valence_band_top_eV": {"+1": -2.62, "0": 1.77, "-1": 5.34}, "formation_energy_with_fermi_level_in_mid_gap_eV": 0.11, "growth_for_these_energies": {"favours_the_defect": "most", "chemical_potentials_from_elements_at_0_K_eV": {"Sn": 0.0, "Dy": -4.95}, "in_equilibrium_with": ["elemental Sn", "solid Dy₂Sn₂O₇ from the Materials Project"]}, "capture_of_a_carrier": {"charge_before": -1, "captures": "hole", "zero_phonon_line_eV": 3.58, "relaxation_energy_eV": 1.21, "mean_phonon_energy_meV": 47, "huang_rhys_factor": 25.6, "classical_barrier_to_nonradiative_capture_eV": 1.15, "emission_peak_if_radiative_eV": 2.36, "emission_width_at_300_K_eV": 0.66}}, "bader_charges": {"method": "Bader's partition of r²SCAN's density in our DFT code, on VASP's structures and spins, in units of e. They are usually much smaller than formal charges. For these runs in our DFT code, VASP's structures were stretched evenly by 0.67% in length, to its own lattice for this crystal.", "by_the_cell's_charge": {"+1": {"guest": 2.5, "atom_that_it_replaces": 2.17, "nearest_neighbours": [{"element": "O", "count": 6, "mean_charge": -1.4, "in_the_perfect_crystal": -1.44}]}, "−1": {"guest": 1.39, "atom_that_it_replaces": 2.17, "nearest_neighbours": [{"element": "O", "count": 6, "mean_charge": -1.42, "in_the_perfect_crystal": -1.44}]}}}, "second_code": {"method": "Our DFT code repeated the stable states in r²SCAN as single points on VASP's structures and spins, with its own PAW files and its own energies of the elements. It then searched each for a lower electronic state, with the spin free and the atoms held. The structures, the band edges, any change in a larger supercell and any hydrogen-like estimate are taken from the first calculation, so those aren't checked. For these runs in our DFT code, VASP's structures were stretched evenly by 0.67% in length, to its own lattice for this crystal.", "levels_above_valence_band": {"(+1/−1)": {"VASP_eV": 3.98, "dft_eV": 3.98, "difference_as_percent_of_the_gap": 0.1}}, "formation_energy_from_the_elements_in_mid_gap": {"VASP_eV": 5.36, "dft_eV": 5.05, "difference_as_percent": -5.7}, "search_by_charge": {"+1": "It found no state more than 0.05 eV lower.", "−1": "It found no state more than 0.05 eV lower."}}, "g0w0": {"method": "Our DFT code ran G₀W₀ from r²SCAN, without spin–orbit coupling, on the host's own cell, with a k-mesh of 2×2×2, and on the defect's closed shells, with the supercell's 80 sites and one k-point. A closed shell's quasiparticle gives the level with the atoms held, and our own code corrects that for the cell's size, taking its charge as a point. VASP's energy of the relaxation that follows is added where an electron leaves, and subtracted where one arrives. A level that takes several electrons at once is the mean of its steps. These levels weren't converged in the cell's size or checked against measurements, and a d or f level can depend strongly on the functional from which G₀W₀ starts.", "host's_gap_eV": 5.9, "levels": {"(+1/−1)": {"r²SCAN's_level_as_percent_of_HSE06's_gap": 73, "G₀W₀'s_level_above_its_valence_band_eV": 4.12, "as_percent_of_its_gap": 70, "steps": [{"from_charge": 1, "to_charge": 0, "G₀W₀'s_level_with_the_atoms_held_eV": 5.46, "r²SCAN's_relaxation_energy_eV": 0.81}, {"from_charge": -1, "to_charge": 0, "G₀W₀'s_level_with_the_atoms_held_eV": 2.39, "r²SCAN's_relaxation_energy_eV": 1.21, "change_in_a_larger_supercell_eV": -0.01}]}}}}, "HSE06": {"method": {"name": "HSE06 supercell at one k-point, with the atoms relaxed from where r²SCAN left them after a search in PBEsol, and corrected for its size, with r²SCAN's changes of energy in a larger supercell of 160 atoms", "program": "Our DFT code, after the semilocal runs in VASP 6.6.1, with our own scripts for the search, the relaxations and the size correction", "known_error": "As it's run here, 19 levels of single donors were 0.10 eV from measured ones on average, or 32% of their mean depth. It gave no value for 1 more, which may be the harder ones. The tests of the method as it's run here weren't blind: the calculation, and our rules for which values count, were refined after results on those cases had been seen, though nothing was fitted to them. With an earlier build of VASP, no larger supercell and the atoms held, a blind test missed our pass mark on 20 donors, whose depths were 0.13 eV from measured ones on average (59% of the mean depth)."}, "values": {"host_band_gap_eV": 5.46, "stable_charges": [1, -1], "transition_levels": [{"charges": "+1/-1", "above_valence_band_eV": 4.13, "below_conduction_band_eV": 1.33}]}}, "DD-RSH-CAM": {"method": {"name": "DD-RSH-CAM supercell at one k-point, with the atoms relaxed from where r²SCAN left them after a search in PBEsol, and corrected for its size, with r²SCAN's changes of energy in a larger supercell of 160 atoms", "program": "Our DFT code, after the semilocal runs in VASP 6.6.1, with our own scripts for the search, the relaxations and the size correction", "known_error": "As it's run here, 20 levels of single donors were 0.15 eV from measured ones on average, or 50% of their mean depth, and mostly too deep. The tests of the method as it's run here weren't blind: the calculation, and our rules for which values count, were refined after results on those cases had been seen, though nothing was fitted to them. With an earlier build of VASP, no larger supercell and the atoms held, a blind test missed our pass mark on 17 donors, whose depths were 0.19 eV from measured ones on average (79% of the mean depth)."}, "values": {"host_band_gap_eV": 6.73, "stable_charges": [1, -1], "transition_levels": [{"charges": "+1/-1", "above_valence_band_eV": 5.29, "below_conduction_band_eV": 1.44}]}}}, "agreement": "The functionals r²SCAN, HSE06 and DD-RSH-CAM agree that this defect can turn positive (a donor level) or negative (an acceptor level), and that it is stable at a charge of +1 and −1. A level counts here however deep it is, and needn't dope the crystal. The one level that can be compared is (+1/−1): r²SCAN, HSE06 and DD-RSH-CAM put it 73%, 76% and 79% of the way up their gaps, and differ by 6% of the gap. These results aren't independent: the hybrids start from r²SCAN's structures and spins, or from each other's, and try no other charge, and r²SCAN takes HSE06's band edges.", "formation_energy_from_the_elements_in_mid_gap": {"about": "The guest comes from its element at 0 K, and any atom that it replaces returns to its own, so no compound limits their chemical potentials. The Fermi level is in the middle of HSE06's gap, and each method has its own lowest charge there. The elements have r²SCAN's structures and magnetic orders in each method, but for weak moments and moves worth under 0.05 eV, and any change that r²SCAN found in a larger supercell is added in each. Unless it's noted otherwise, the r²SCAN and rev-vdW-DF2 values are VASP's, shifted by our DFT code's difference from it on single points in r²SCAN. The HSE06 value comes from the same code and supercells as its levels, with no dispersion forces. The rev-vdW-DF2 value comes from single points in VASP on r²SCAN's structures and spins, at each charge within 0.5 eV of the lowest in r²SCAN. HSE06's and rev-vdW-DF2's formation energies haven't been checked against measurements. The shift of VASP's values is 0.31 eV downwards. The 4f electrons of Dy are held in the core, in the metal too, which may move all these values alike by some tenths of an eV.", "r²SCAN": {"program": "VASP, shifted towards our DFT code", "charge": 1, "energy_eV": 5.05}, "HSE06": {"no_value": "It isn't settled in this method."}, "rev-vdW-DF2": {"program": "VASP, shifted towards our DFT code", "charge": 1, "energy_eV": 4.93}, "agreement": {"on_the_sign": "they agree", "spread_eV": 0.12, "spread_as_percent_of_the_mean_size": 2}}, "explaining_quantities": {"about": "These are for the first supercell, and the charges that came out stable, except those whose energy is only an estimate. Each functional relaxes from the last one's structure, and stops once it's predicted to gain under 8 meV more (16 in r²SCAN, after its first step), so distances may be a few hundredths of an Å off its own minimum, or still the last one's. One k-point can split bonds that should be equal, by as much as 6% for a soft centre in a narrow gap, and so a splitting of that size doesn't show a real distortion. A guest's move off its site may be false too. Orbitals are Kohn–Sham ones at the supercell's one k-point, which misses the band edges, and count from that functional's own valence-band top with no correction for the cell's charge, so they aren't transition levels. The nearest atoms needn't all be bonded.", "host_band_edges_on_r²SCAN's_structure_with_the_mean_potentials_aligned": {"r²SCAN": {"valence_band_top_eV": 0.0, "conduction_band_bottom_eV": 4.52}, "HSE06": {"valence_band_top_eV": -0.75, "conduction_band_bottom_eV": 4.7}}, "host_static_permittivity_in_r²SCAN_principal_values": [12.7, 12.7, 12.7], "r²SCAN": {"moments_and_shares": "within VASP's atomic spheres", "nearest_atoms_of_the_replaced_atom_Å": {"O": [2.28, 2.28, 2.28, 2.28, 2.28, 2.28]}, "by_charge": {"+1": {"nearest_atoms_Å": {"O": [2.12, 2.12, 2.12, 2.12, 2.12, 2.12]}, "guest_off_its_site_Å": 0.0, "largest_move_of_a_host_atom_Å": 0.18, "the_cell's_moment_μB": 0, "highest_filled_orbital": {"eV": -0.09, "percent_on_the_guest": 0}, "lowest_empty_orbital": {"eV": 4.22, "percent_on_the_guest": 24}}, "-1": {"no_atom_moved_in_this_functional": true, "nearest_atoms_Å": {"O": [2.43, 2.43, 2.44, 2.46, 2.46, 2.47]}, "guest_off_its_site_Å": 0.03, "largest_move_of_a_host_atom_Å": 0.21, "the_cell's_moment_μB": 0, "highest_filled_orbital": {"eV": 2.08, "percent_on_the_guest": 36}, "lowest_empty_orbital": {"eV": 4.88, "percent_on_the_guest": 22}}}}, "HSE06": {"moments_and_shares": "Hirshfeld's and Voronoi's, in our DFT code", "nearest_atoms_of_the_replaced_atom_Å": {"O": [2.28, 2.28, 2.28, 2.28, 2.28, 2.28]}, "by_charge": {"+1": {"nearest_atoms_Å": {"O": [2.1, 2.1, 2.1, 2.1, 2.1, 2.1]}, "guest_off_its_site_Å": 0.0, "largest_move_of_a_host_atom_Å": 0.2, "the_cell's_moment_μB": 0, "highest_filled_orbital": {"eV": -0.1, "percent_on_the_guest": 0}, "lowest_empty_orbital": {"eV": 5.27, "percent_on_the_guest": 11}}, "-1": {"nearest_atoms_Å": {"O": [2.41, 2.41, 2.42, 2.44, 2.45, 2.45]}, "guest_off_its_site_Å": 0.03, "largest_move_of_a_host_atom_Å": 0.19, "the_cell's_moment_μB": 0, "highest_filled_orbital": {"eV": 2.55, "percent_on_the_guest": 33}, "lowest_empty_orbital": {"eV": 5.88, "percent_on_the_guest": 13}}}}, "DD-RSH-CAM": {"moments_and_shares": "Hirshfeld's and Voronoi's, in our DFT code", "nearest_atoms_of_the_replaced_atom_Å": {"O": [2.28, 2.28, 2.28, 2.28, 2.28, 2.28]}, "by_charge": {"+1": {"nearest_atoms_Å": {"O": [2.08, 2.08, 2.08, 2.08, 2.08, 2.08]}, "guest_off_its_site_Å": 0.0, "largest_move_of_a_host_atom_Å": 0.22, "the_cell's_moment_μB": 0, "highest_filled_orbital": {"eV": -0.09, "percent_on_the_guest": 0}, "lowest_empty_orbital": {"eV": 6.71, "percent_on_the_guest": 8}}, "-1": {"nearest_atoms_Å": {"O": [2.4, 2.4, 2.41, 2.44, 2.44, 2.45]}, "guest_off_its_site_Å": 0.03, "largest_move_of_a_host_atom_Å": 0.19, "the_cell's_moment_μB": 0, "highest_filled_orbital": {"eV": 3.07, "percent_on_the_guest": 35}, "lowest_empty_orbital": {"eV": 7.2, "percent_on_the_guest": 12}}}}}, "structure": {"host": {"relaxed_in": "r²SCAN", "relaxed_by": "VASP 6.6.1", "cell": {"a": 10.599}, "sites": [["Dy", "8a", 0, 0, 0], ["Dy", "24d", 0.2823, 0, 0.25], ["O", "48e", 0.0986, 0.1412, 0.6295]], "starting_structure": "a calculated one from the Materials Project"}, "defect_in_r²SCAN": {"supercell_vectors_Å": [[0.0, 0.0, -10.599], [0.0, 10.599, 0.0], [10.599, 0.0, 0.0]], "the_16_nearest_atoms_from_the_guest_by_charge_Å": {"+1": [["O", 0.91, -1.4, -1.31], ["O", -0.91, 1.4, 1.31], ["O", -1.31, 0.91, -1.4], ["O", 1.31, -0.91, 1.4], ["O", 1.4, 1.31, -0.91], ["O", -1.4, -1.31, 0.91], ["Dy", -0.02, 2.64, -2.28], ["Dy", 2.28, 0.02, -2.65], ["Dy", -2.28, -0.02, 2.65], ["Dy", 2.64, -2.29, -0.02], ["Dy", -2.65, 2.29, 0.02], ["Dy", 0.02, -2.65, 2.29], ["Dy", 0.03, 2.65, 2.99], ["Dy", 2.65, 2.99, 0.03], ["Dy", 2.99, 0.03, 2.65], ["Dy", -0.03, -2.65, -2.99]], "-1": [["O", -1.44, 1.13, -1.6], ["O", -1.6, -1.44, 1.14], ["O", 1.14, -1.6, -1.44], ["O", -1.2, 1.6, 1.43], ["O", 1.6, 1.43, -1.21], ["O", 1.44, -1.21, 1.6], ["Dy", 0.01, 2.63, -2.34], ["Dy", -2.34, 0.0, 2.64], ["Dy", 2.64, -2.35, 0.01], ["Dy", -2.67, 2.31, -0.03], ["Dy", 2.32, -0.04, -2.67], ["Dy", -0.03, -2.68, 2.31], ["Dy", -0.03, 2.63, 2.98], ["Dy", 2.64, 2.98, -0.03], ["Dy", 2.98, -0.03, 2.64], ["Dy", -3.0, 0.0, -2.66]]}}}, "notes": {"on all the methods": ["Charges from +1 to −1 were calculated, in a supercell of 80 atoms whose images lie 10.6 Å apart. There, at one mean-value k-point, away from Γ, VASP relaxed 38 defect structures with PBEsol, and then, with r²SCAN, the best at each charge that the defect held. A relaxation stops, often at its first step in the second functional, once it is predicted to gain under 4 meV more in the first or 8 meV in the second (16 after its first step), and that gain is counted. One that runs out of steps may have up to 50 meV left. The size correction (after Kumagai and Oba) uses a static permittivity of 12.7. Of the structures in PBEsol, 12 began from random distortions on the reported site, at charges of +1, 0 and −1. Where PBEsol left other forms near the best there, the lowest few were relaxed in r²SCAN too. Last, two in PBEsol began from the best structure of a nearby charge. That stage found no clearly lower state that is counted. Each of two sites of Dy had its own search through the charges. The numbers here are for the site Dy1, on which the defect costs least in r²SCAN, to within 0.05 eV, at a charge of −1.", "The levels on the other site are only for information, and are from r²SCAN's energies in the first supercell, counted from HSE06's valence-band top. On Dy2 it costs 0.15 eV more in mid-gap, and has (+1/−1) at 4.01 eV.", "Only the nearest neighbours are listed, so longer bonds may be left out.", "An element's sites are numbered in the order in which the structure lists them.", "Every value leaves out spin–orbit coupling, which in r²SCAN narrows the host's gap by 0.02 eV (0%).", "The host was relaxed with its symmetry kept. On a coarser k-mesh that both codes took, VASP's gap with the supercell's PAW files differs from our DFT code's in HSE06 by +0.041 eV (+0.7%), and in DD-RSH-CAM by +0.044 eV (+0.7%). The conduction-band bottom is set by our DFT code's gap, so depths below it from VASP's cells would change by as much against VASP's own.", "DD-RSH-CAM's share of exact exchange comes from the electronic permittivity in r²SCAN, and wasn't made self-consistent. Fitted to the screening in the random-phase approximation on r²SCAN's bands, its inverse range is 1.41 Å⁻¹.", "The search can still miss a lower structure. In 91 settled defects of a random sample, twelve further random starting structures at each charge that they held lowered the least energy at some Fermi level by over 0.1 eV in 11, in r²SCAN's first supercell. The median of those falls was 0.4 eV (17% of the gap), and the largest 1.9 eV. Counting unstable charges too, 27 of 424 states fell by over 0.1 eV. This record's values include no such further random structures.", "Our DFT code ran the hybrids, and any G₀W₀, on VASP's lattice, where its own r²SCAN has this crystal under a pressure of 3.3 GPa. ", "To scale any error here, 0.1 eV is 1.8% of this crystal's gap in HSE06. The tests and other runs of ours that the methods' notes cite mostly used earlier builds of the programs."], "on r²SCAN": ["Aligned by the mean electrostatic potential, HSE06's valence-band top lies 0.75 eV below r²SCAN's, and its conduction-band bottom 0.18 eV above r²SCAN's, whose gap is 4.52 eV with the supercell's settings. The 4f electrons of Dy are held in the core, so any band edge, level or trapping that they would bring is left out. Unless it is said below, a deep level stays put while those edges move, so its depth changes by that edge's shift.", "With r²SCAN, VASP also relaxed the states that are stable or nearly so in a larger supercell, of 160 atoms whose images lie 15.0 Å apart, and corrected them likewise. That changed their energies by 0.00 eV at +1, 0.00 eV at 0 and −0.01 eV at −1. The results include those changes, while the structures and the relaxation that follows a capture are the first cell's. Any other charge takes the change of the nearest one that was repeated. Counting from the valence-band top, the first cell alone gave (+1/−1) at 3.99 eV.", "The level (+1/−1) takes more than one electron at once (negative U), and there the charge 0 lies 0.40 eV higher.", "At a charge of +1, it has 6 O at 2.12 Å, where Dy had 6 O at 2.28 Å. At a charge of −1, it has 6 O at 2.43 to 2.47 Å, where Dy had 6 O at 2.28 Å.", "At a charge of −1 the defect can capture a hole from the valence-band top, which frees 3.58 eV. The atoms then move, by 2.4 amu^½ Å in mass-weighted distance, and give 1.21 eV to phonons, so the emission peaks at 2.36 eV. Of that relaxation, 0.31 eV is the correction for the cell's size, mostly for the ions' polarisation beyond it. The motion and its forces are only those within the cell. By the forces that set off that motion, the phonons' mean energy is 47 meV, and so the Huang–Rhys factor is 26. That makes the band 0.56 eV wide at half its height in the cold, and 0.66 eV at 300 K. The two states' parabolas cross 1.2 eV up, which is the classical barrier to capture without light. Any error in HSE06's gap passes into these energies. This capture is at the level (0/−1), 3.58 eV above the valence-band top and 1.88 eV below the conduction-band bottom. That isn't among the levels above, since the state at a charge of 0 misses being stable by 0.40 eV where it comes nearest. In that state, with one unpaired electron and 39% of the atoms' spin on one Sn, it has 6 O at 2.28 Å, where Dy had 6 O at 2.28 Å. Stiff modes rule the phonons' mean energy, so the Huang–Rhys factor is a lower bound. The hole is taken from its band's edge, though by this method it first traps itself in this crystal, by 0.48 eV, which would lower the zero-phonon line by as much. In our tests of an earlier version of this method in GaN, emission peaks were 0.15 to 0.9 eV too low, or 4 to 26% of its gap.", "O₂ is taken as no richer than at 1000 K and 1 bar, and all else is at 0 K. With the Fermi level less than 2.62 eV above the valence-band top, or less than 0.11 eV below the conduction-band bottom, its energy is below zero, so it would form until it had pushed the Fermi level back.", "HSE06 often makes so wide a gap too narrow, by a few tenths of an eV or, in the widest, by over 2 eV, so levels may lie further from one edge or both than is given, and one just inside the true gap may be missed. The edges' error also passes into the formation energies of charged states, and of those with a shallow or localised carrier.", "The chemical potentials rest on energies at 0 K in r²SCAN, by our DFT code, of the elements, the host and any competing phases, each relaxed within its symmetry and searched for lower magnetic states in small cells. Those phases were picked from lists of known and predicted crystals by earlier calculations and learned potentials' estimates, so one may have been missed. Unmeasured cells that seem to be only the host with a little of the guest weren't counted.", "In our DFT code's runs too the 4f electrons of Dy were held in the core, which can put a potential that is counted from the metal some tenths of an eV off."], "on HSE06": ["Our DFT code then relaxed the perfect cell and three of the defect's structures in HSE06, on the same lattice. The perfect cell's atoms hardly moved. The valence-band top and the gap of 5.46 eV are HSE06's by our DFT code for the crystal's own cell, whose atoms were relaxed likewise, but on a k-mesh and with its symmetry kept. That widened the gap by 0.01 eV. The 4f electrons of Dy are held in the core, so any band edge, level or trapping that they would bring is left out.", "At each structure's end our DFT code searched for a lower electronic state, with the net spin free. The atoms were held in that search, so it can miss a state that is lower only once they have moved. For the states that count it found none more than 0.03 eV lower.", "With r²SCAN, VASP also relaxed the states that are stable or nearly so in a larger supercell, of 160 atoms whose images lie 15.0 Å apart, and corrected them likewise. That changed their energies by 0.00 eV at +1, 0.00 eV at 0 and −0.01 eV at −1. HSE06 wasn't run in that cell, and its energies at those charges are given the same changes. Any other charge takes the change of the nearest one that was repeated.", "As the Fermi level rises through the gap, the defect's charge goes from +1 to −1. (+1/−1) lies 4.13 eV above the valence-band top and 1.33 eV below the conduction-band bottom. It takes more than one electron at once (negative U), and there the charge 0 lies 0.44 eV higher.", "Counting from the valence-band top, the study from r²SCAN's energies, in HSE06's gap of 5.45 eV on r²SCAN's structure, has (+1/−1) at 3.98 eV.", "At a charge of +1, it has 6 O at 2.10 Å, where Dy had 6 O at 2.28 Å. At a charge of −1, it has 6 O at 2.41 to 2.45 Å, where Dy had 6 O at 2.28 Å.", "The defect's own relaxation in HSE06 gained 0.02 eV at +1, 0.03 eV at 0 and 0.01 eV at −1.", "The following capture's numbers are only for information, and aren't settled, since one of its two states isn't counted as stable. At a charge of −1 the defect can capture a hole from the valence-band top, which frees 3.70 eV. The atoms then move, by 2.5 amu^½ Å in mass-weighted distance, and give 1.33 eV to phonons, so the emission peaks at 2.36 eV. Of that relaxation, 0.31 eV is the correction for the cell's size, mostly for the ions' polarisation beyond it. The motion and its forces are only those within the cell. By the forces that set off that motion, the phonons' mean energy is 49 meV, and so the Huang–Rhys factor is 27. That makes the band 0.60 eV wide at half its height in the cold, and 0.70 eV at 300 K. The two states' parabolas cross 1.0 eV up, which is the classical barrier to capture without light. Any error in HSE06's gap passes into these energies. This capture is at the level (0/−1), 3.70 eV above the valence-band top and 1.77 eV below the conduction-band bottom. That isn't among the levels above, since the state at a charge of 0 misses being stable by 0.44 eV where it comes nearest. In that state, with one unpaired electron and 33% of the atoms' spin on one Sn, it has 6 O at 2.25 Å, where Dy had 6 O at 2.28 Å.", "HSE06 often makes so wide a gap too narrow, by a few tenths of an eV or, in the widest, by over 2 eV, so levels may lie further from one edge or both than is given, and one just inside the true gap may be missed."], "on DD-RSH-CAM": ["Our DFT code then relaxed the perfect cell and three of the defect's structures in DD-RSH-CAM, on the same lattice. The perfect cell's atoms hardly moved. The valence-band top and the gap of 6.73 eV are DD-RSH-CAM's by our DFT code for the crystal's own cell, whose atoms were relaxed likewise, but on a k-mesh and with its symmetry kept. That narrowed the gap by 0.01 eV. The 4f electrons of Dy are held in the core, so any band edge, level or trapping that they would bring is left out. DD-RSH-CAM's share of exact exchange falls from 100% at short range to 25% at long range, which is the inverse of the crystal's electronic permittivity, and is half way between at 0.3 Å.", "At each structure's end our DFT code searched for a lower electronic state, with the net spin free. The atoms were held in that search, so it can miss a state that is lower only once they have moved. For the states that count it found none more than 0.03 eV lower.", "With r²SCAN, VASP also relaxed the states that are stable or nearly so in a larger supercell, of 160 atoms whose images lie 15.0 Å apart, and corrected them likewise. That changed their energies by 0.00 eV at +1, 0.00 eV at 0 and −0.01 eV at −1. DD-RSH-CAM wasn't run in that cell, and its energies at those charges are given the same changes. Any other charge takes the change of the nearest one that was repeated.", "As the Fermi level rises through the gap, the defect's charge goes from +1 to −1. (+1/−1) lies 5.29 eV above the valence-band top and 1.44 eV below the conduction-band bottom. It takes more than one electron at once (negative U), and there the charge 0 lies 0.50 eV higher.", "Counting from the valence-band top, the study from r²SCAN's energies, in HSE06's gap of 5.5 eV, has (+1/−1) at 3.98 eV. That puts (+1/−1) 1.47 eV below HSE06's conduction-band bottom.", "At a charge of +1, it has 6 O at 2.08 Å, where Dy had 6 O at 2.28 Å. At a charge of −1, it has 6 O at 2.40 to 2.45 Å, where Dy had 6 O at 2.28 Å.", "The defect's own relaxation in DD-RSH-CAM gained 0.06 eV at +1, 0.06 eV at 0 and 0.02 eV at −1.", "The following capture's numbers are only for information, and aren't settled, since one of its two states isn't counted as stable. At a charge of −1 the defect can capture a hole from the valence-band top, which frees 4.79 eV. The atoms then move, by 2.6 amu^½ Å in mass-weighted distance, and give 1.44 eV to phonons, so the emission peaks at 3.35 eV. Of that relaxation, 0.32 eV is the correction for the cell's size, mostly for the ions' polarisation beyond it. The motion and its forces are only those within the cell. By the forces that set off that motion, the phonons' mean energy is 50 meV, and so the Huang–Rhys factor is 29. That makes the band 0.63 eV wide at half its height in the cold, and 0.73 eV at 300 K. The two states' parabolas cross 1.9 eV up, which is the classical barrier to capture without light. Any error in DD-RSH-CAM's gap passes into these energies. This capture is at the level (0/−1), 4.79 eV above the valence-band top and 1.93 eV below the conduction-band bottom. That isn't among the levels above, since the state at a charge of 0 misses being stable by 0.50 eV where it comes nearest. In that state, with one unpaired electron and 33% of the atoms' spin on one Sn, it has 6 O at 2.24 Å, where Dy had 6 O at 2.28 Å.", "In our tests on oxides of Zn, Cd or main-group metals, DD-RSH-CAM's gap was usually wider than the measured one, in nine of them by 0.7 eV on average. So this gap may be too wide, and levels may lie nearer one edge or both than is given."]}, "run_times": ["HSE06 single point, with a search for lower states, in our DFT code, 2 runs (80 atoms): 390 to 564 s each on 8 vCPUs (AMD EPYC).", "HSE06 relaxation, with a search for lower states, in our DFT code, 4 runs (80 atoms): 262 to 1,654 s each on 8 vCPUs (AMD EPYC, Intel Xeon).", "HSE06 band edges of the host in our DFT code (40 atoms): 62 s on 16 vCPUs (AMD EPYC).", "HSE06 relaxation of the host's own cell in our DFT code (40 atoms): 125 s on 8 vCPUs (AMD EPYC).", "HSE06 band edges of the host in our DFT code (40 atoms): 200 s on 8 vCPUs (Intel Xeon).", "DD-RSH-CAM single point, with a search for lower states, in our DFT code, 2 runs (80 atoms): 574 to 1,462 s each on 8 vCPUs (AMD EPYC, Intel Xeon).", "DD-RSH-CAM relaxation, with a search for lower states, in our DFT code, 4 runs (80 atoms): 232 to 3,062 s each on 8 vCPUs (AMD EPYC, Intel Xeon).", "DD-RSH-CAM band edges of the host in our DFT code (40 atoms): 78 s on 16 vCPUs (AMD EPYC).", "DD-RSH-CAM relaxation of the host's own cell in our DFT code (40 atoms): 244 s on 8 vCPUs (AMD EPYC).", "DD-RSH-CAM band edges of the host in our DFT code (40 atoms): 572 s on 8 vCPUs (Intel Xeon).", "HSE06 single point of a reference in our DFT code, 2 runs (2 atoms): 22 to 31 s each on 8 vCPUs (AMD EPYC).", "r²SCAN single point, with a search for lower states, in our DFT code, 3 runs (80 atoms): 59 to 155 s each on 8 vCPUs (AMD EPYC, Intel Xeon).", "r²SCAN single point of a reference in our DFT code, 2 runs (2 atoms): 3 to 4 s each on 8 vCPUs (AMD EPYC).", "G₀W₀ of the host in our DFT code (40 atoms): 27 s on 16 vCPUs (Intel Xeon).", "G₀W₀ of a doped supercell in our DFT code, 2 runs (80 atoms): 62 to 264 s each on 16 vCPUs (Intel Xeon)."]}